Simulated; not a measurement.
{"formula": "Pd6Cu3Sn", "space_group": "P2_1/m", "property": "orbital make-up of the electronic states", "method": {"name": "r²SCAN, with Löwdin's projections of the states", "program": "our DFT code", "known_error": "In our tests on 61 crystals, our DFT code and VASP agreed within 0.05 eV on a centre and 1 point on a share nine times in ten, but another choice of orbitals often changes a share by 10 to 60% of itself, and typically moves a centre by 0.1 eV, or by 0.3 for an early metal's d and 0.7 for a metal's p."}, "notes": ["Our DFT code projects the states on free atoms' orbitals, made orthogonal by Löwdin's method, and our own script averages over energy, so counts and shares are approximate.", "A shell's centre is the mean energy of the middle 80% of its filled states, over all its element's atoms, and its marks are the means around their 10% and 90% points. Its count includes its share of the bonds, so a formally empty shell has one too.", "Energies are from the Fermi level, and states are counted down to −12 eV, or −17 for Sn 5s and Sn 5p. A shell may have gaps between its marks, so its centre is a mean and needn't be a level. Weight in a distant band can pull a mark far out, and the centre too.", "Densities of states are of both spins, and are converged to about 5%, except beside narrow peaks and in dips. Those at the Fermi level are averaged over about 0.1 eV, so beside a steep edge they take in its tail.", "The rest of the states lies in shells that aren't named, such as most elements' outer s, or in no orbital, as between the atoms. Most metals' empty p shells aren't projected on, so their neighbours' counts and shares take in part of that weight.", "These states are calculated without spin–orbit coupling, which would split Sn 5p."], "values": {"filled_shells": {"Pd 4d": {"electrons_per_atom": 9.4, "centre_eV": -2.72, "lower_mark_eV": -4.7, "upper_mark_eV": -0.8}, "Cu 3d": {"electrons_per_atom": 9.8, "centre_eV": -2.07, "lower_mark_eV": -3.8, "upper_mark_eV": -0.9}, "Sn 5s": {"electrons_per_atom": 1.3, "centre_eV": -8.13, "lower_mark_eV": -10.1, "upper_mark_eV": -1.9}, "Sn 5p": {"electrons_per_atom": 2.5, "centre_eV": -4.26, "lower_mark_eV": -6.5, "upper_mark_eV": -1.1}}, "states_at_the_fermi_level_per_eV_per_atom": 0.34, "mean_states_per_eV_per_atom_in_ranges_from_the_fermi_level": {"−1.5 to 0 eV": 1.7, "−0.3 to 0 eV": 0.42, "0 to 0.3 eV": 0.28, "0 to 1.5 eV": 0.29}, "shares_at_the_fermi_level_percent": {"Pd 4d": 50, "Cu 3d": 16, "Sn 5p": 9, "Sn 5s": 3, "the rest": 23}, "states_at_the_fermi_level_per_eV_per_atom_of_its_element": {"Pd 4d": 0.28, "Cu 3d": 0.17, "Sn 5s": 0.087, "Sn 5p": 0.31}}, "structure": {"cell": {"a": 7.867, "b": 4.146, "c": 8.981, "beta": 99.62}, "sites": [["Pd", "2e", 0.0356, 0.25, 0.3975], ["Pd", "2e", 0.243, 0.25, 0.9809], ["Pd", "2e", 0.3381, 0.25, 0.2949], ["Pd", "2e", 0.4391, 0.25, 0.5893], ["Pd", "2e", 0.6644, 0.25, 0.2087], ["Pd", "2e", 0.8807, 0.25, 0.8078], ["Cu", "2e", 0.1507, 0.25, 0.6842], ["Cu", "2e", 0.7547, 0.25, 0.5134], ["Cu", "2e", 0.9534, 0.25, 0.1004], ["Sn", "2e", 0.566, 0.25, 0.8789]], "relaxed_in": "r²SCAN", "starting_structure": "a calculated one from the Alexandria database"}, "ground_state": {"method": "r²SCAN", "program": "our DFT code", "energy_above_hull_meV_per_atom": 40, "magnetic_order": "none"}, "notes_on_the_results": {"notes": ["Within 1.5 eV of the Fermi level the density of states, per eV and atom and averaged over about 0.1 eV, is highest (2.97) at −1.45 eV. Within 1.5 eV of the Fermi level it is lowest (0.26) at +0.20 eV."]}, "run_times": {"this_property": ["Our DFT code, r²SCAN single point with density of states (20 atoms, 180 k-points, 1,152-point k-mesh for the density of states): 3.3 min on 16 vCPUs (Intel Xeon)."]}}